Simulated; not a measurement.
{"material": "amorphous Sr₀.₆Si₀.₄O₁.₄ on 4H-SiC", "family": "amorphous insulators on GaN and silicon carbide", "design": {"channel": "4H-SiC", "host": "Sr", "guest": "Si", "share": 0.4, "nitrogen": 0}, "what": "one cell of amorphous Sr₀.₆Si₀.₄O₁.₄", "formula": "Sr27O63Si18", "method": "Quenched from the melt with the learned potential PET-MAD, which also gave the vibrations, and relaxed with its cell in r²SCAN (our DFT code). The gap with vibrations is from one snapshot, so its difference from the gap at rest is noisy. A gap is at Γ. It passes over one filled level for every 20 anions, and up to as many empty ones that are spread over fewer than ten atoms. The optical permittivity is from r²SCAN in VASP.", "check_against_measurements": {"summary": "Barriers for holes were compared with 18 photoemission values from three groups, mostly of simple oxides on GaN. A change of insulator within one group's values was 0.63 eV off, against 1.03 eV for predicting no change, but among the metal oxides alone it was hardly better than predicting no change. Barriers for electrons failed the same check (1.6 eV off, no better than no change), and oxynitrides, the interface's own dipole and the other properties are unchecked.", "properties": {"barrier for holes": {"bar": "missed, with an error in a change of 0.63 eV, where 0.5 was allowed and predicting no change gives 1.03", "least_change_taken_as_resolved": "0.65 eV"}}, "failed": {"barrier for electrons": "an error in a change of 1.63 eV, against a bar of 0.50 and 1.60 for predicting no change"}}, "known_limit": "Against 12 measured cases on GaN and SiC, ten of this method's conduction edges were within about 0.8 eV, as often high as low. MgO's was about 3 eV too low, and that of an oxide of Al and Ti 1.5 eV too high. So a change in the barrier for electrons between insulators was no better than predicting none.", "caveats": ["By our own rule, a cell is partly crystallised if its cations' strongest Bragg peak is over half a perfect crystal's. Glassy ones have 0.15 to 0.4 of it, and some lie between.", "The hybrid's gaps of these glasses can miss those of real films by about 2 eV either way. Silica's is 9.9 eV against a measured 8.9 (Afanas'ev and Stesmans, 2000), and MgO's barriers on GaN are 2.3 eV for holes and 0.1 for electrons, against a measured 1.2 and 2.8 (Supardan and colleagues, 2019)."], "quench_ps": 13.8, "partly_crystallised": false, "density_g_cm3": 3.669, "optical_permittivity_zz": 2.67, "gap_ev": {"r2scan": 3.826, "hse06": 4.836, "dielectric_dependent_pbe0": 6.678, "dielectric_dependent_pbe0_with_vibrations": 6.264}, "cations": {"Si": {"anions_around": 4.0, "median_bond_angstrom": 1.636}, "Sr": {"anions_around": 6.37, "median_bond_angstrom": 2.572}}, "largest_force_left_ev_angstrom": 0.048, "structure_from_learned_potential": {"lattice_angstrom": [[12.142, 0.0, 0.0], [0.0, 12.142, 0.0], [0.0, 0.0, 12.142]], "sites_fractional": [["Si", 0.7148, 0.5185, 0.3138], ["O", 0.3635, 0.6665, 0.9975], ["O", 0.0818, 0.0975, 0.3577], ["Si", 0.626, 0.6226, 0.5096], ["Sr", 0.2634, 0.7105, 0.1678], ["O", 0.7249, 0.9779, 0.1378], ["O", 0.8291, 0.5271, 0.8434], ["Sr", 0.3974, 0.0551, 0.5679], ["O", 0.401, 0.3885, 0.0803], ["O", 0.1149, 0.8344, 0.5568], ["O", 0.3062, 0.8901, 0.4802], ["O", 0.9777, 0.4071, 0.5004], ["O", 0.9399, 0.0479, 0.7454], ["O", 0.5224, 0.5986, 0.5854], ["Sr", 0.2256, 0.9772, 0.2964], ["Si", 0.6247, 0.958, 0.7038], ["Sr", 0.5457, 0.304, 0.9715], ["O", 0.514, 0.7773, 0.879], ["Si", 0.4052, 0.6984, 0.8773], ["Sr", 0.1311, 0.6893, 0.8615], ["O", 0.6081, 0.8301, 0.2347], ["Si", 0.1462, 0.2016, 0.4121], ["Sr", 0.9543, 0.3944, 0.9455], ["Sr", 0.5493, 0.0677, 0.2007], ["O", 0.741, 0.774, 0.0649], ["O", 0.4898, 0.1337, 0.3788], ["O", 0.4404, 0.679, 0.2612], ["Sr", 0.0943, 0.0882, 0.8436], ["O", 0.9603, 0.5612, 0.0942], ["O", 0.1172, 0.553, 0.2484], ["O", 0.9967, 0.6567, 0.4926], ["O", 0.4381, 0.2629, 0.5387], ["Si", 0.1451, 0.3878, 0.7402], ["Si", 0.7385, 0.3018, 0.1831], ["O", 0.644, 0.6122, 0.2408], ["Sr", 0.879, 0.5395, 0.6307], ["O", 0.8284, 0.8295, 0.2665], ["O", 0.6385, 0.4775, 0.9263], ["O", 0.1671, 0.5952, 0.039], ["Sr", 0.6313, 0.6502, 0.7673], ["Si", 0.0054, 0.7559, 0.5809], ["O", 0.9075, 0.8467, 0.5776], ["Si", 0.2119, 0.7937, 0.4675], ["Sr", 0.7695, 0.5751, 0.0568], ["Sr", 0.4736, 0.4723, 0.2311], ["Sr", 0.972, 0.033, 0.5385], ["O", 0.0893, 0.2157, 0.536], ["Si", 0.4054, 0.2338, 0.4137], ["O", 0.702, 0.8602, 0.758], ["O", 0.2553, 0.674, 0.5046], ["Sr", 0.3944, 0.7412, 0.6206], ["Sr", 0.9799, 0.701, 0.2915], ["Si", 0.7275, 0.4353, 0.8333], ["O", 0.3861, 0.3317, 0.3284], ["Sr", 0.6356, 0.9128, 0.9573], ["O", 0.3091, 0.1085, 0.7556], ["O", 0.8736, 0.2274, 0.5763], ["O", 0.3258, 0.0939, 0.166], ["O", 0.5047, 0.9108, 0.6606], ["O", 0.4291, 0.5892, 0.8009], ["O", 0.3137, 0.1797, 0.9638], ["O", 0.31, 0.7683, 0.8069], ["O", 0.6542, 0.5139, 0.4333], ["O", 0.0686, 0.8793, 0.9185], ["O", 0.247, 0.9792, 0.9862], ["O", 0.7294, 0.6663, 0.5773], ["O", 0.0212, 0.3376, 0.7018], ["O", 0.8411, 0.543, 0.3095], ["O", 0.7739, 0.3131, 0.8622], ["O", 0.8233, 0.3656, 0.1042], ["Sr", 0.4548, 0.4218, 0.6603], ["O", 0.1188, 0.4806, 0.8309], ["Sr", 0.8998, 0.8636, 0.7853], ["Sr", 0.9613, 0.384, 0.2756], ["Sr", 0.2555, 0.2885, 0.171], ["O", 0.8088, 0.2357, 0.2764], ["O", 0.6039, 0.0444, 0.8056], ["Sr", 0.1587, 0.5044, 0.4616], ["Sr", 0.7785, 0.1586, 0.7427], ["O", 0.4608, 0.0214, 0.015], ["O", 0.0029, 0.7049, 0.7054], ["O", 0.1628, 0.7937, 0.3441], ["O", 0.5929, 0.7222, 0.4192], ["O", 0.6724, 0.4054, 0.2531], ["O", 0.1926, 0.28, 0.8169], ["O", 0.1386, 0.3132, 0.3438], ["Si", 0.7355, 0.8492, 0.1747], ["Si", 0.115, 0.9397, 0.0296], ["O", 0.1366, 0.8682, 0.138], ["O", 0.2784, 0.1636, 0.4238], ["Sr", 0.7151, 0.1755, 0.453], ["O", 0.4098, 0.3077, 0.8191], ["Si", 0.5626, 0.7147, 0.2867], ["O", 0.0981, 0.393, 0.0968], ["Si", 0.0871, 0.5262, 0.1183], ["Si", 0.3375, 0.0666, 0.0379], ["Sr", 0.9014, 0.0516, 0.2308], ["Si", 0.3147, 0.2184, 0.8303], ["O", 0.0502, 0.0549, 0.0484], ["O", 0.6824, 0.0246, 0.6019], ["O", 0.6745, 0.4461, 0.7107], ["O", 0.8259, 0.0313, 0.4072], ["Si", 0.9858, 0.2983, 0.5745], ["Sr", 0.3059, 0.4786, 0.9405], ["O", 0.2252, 0.4212, 0.6422], ["Sr", 0.7467, 0.8655, 0.4692], ["Sr", 0.3978, 0.9449, 0.834], ["O", 0.6389, 0.231, 0.1325]]}, "structure_after_r2scan": {"lattice_angstrom": [[11.975, -0.215, -0.005], [-0.215, 12.158, -0.04], [-0.005, -0.04, 12.062]], "sites_fractional": [["Si", 0.737, 0.5141, 0.3248], ["O", 0.3125, 0.6674, 0.9775], ["O", 0.0853, 0.1398, 0.3502], ["Si", 0.623, 0.6329, 0.5067], ["Sr", 0.2791, 0.6764, 0.1861], ["O", 0.7185, 0.9766, 0.1332], ["O", 0.8271, 0.525, 0.8543], ["Sr", 0.4117, 0.0571, 0.5559], ["O", 0.412, 0.3456, 0.0512], ["O", 0.1443, 0.7982, 0.5886], ["O", 0.2924, 0.9106, 0.4677], ["O", 0.9619, 0.4052, 0.5008], ["O", 0.9105, 0.0549, 0.8239], ["O", 0.5046, 0.6081, 0.5625], ["Sr", 0.212, 0.0041, 0.2849], ["Si", 0.6099, 0.954, 0.697], ["Sr", 0.5489, 0.2643, 0.9426], ["O", 0.4875, 0.7889, 0.8927], ["Si", 0.3786, 0.7076, 0.8684], ["Sr", 0.1175, 0.6729, 0.8871], ["O", 0.6149, 0.801, 0.201], ["Si", 0.1606, 0.2306, 0.4191], ["Sr", 0.9506, 0.3879, 0.9387], ["Sr", 0.5501, 0.0864, 0.1926], ["O", 0.7583, 0.7859, 0.0323], ["O", 0.4982, 0.133, 0.3762], ["O", 0.4616, 0.6384, 0.2476], ["Sr", 0.0778, 0.0869, 0.9027], ["O", 0.0161, 0.5658, 0.0433], ["O", 0.0895, 0.5457, 0.2517], ["O", 0.9805, 0.6681, 0.5094], ["O", 0.464, 0.2745, 0.5293], ["Si", 0.1439, 0.3912, 0.7404], ["Si", 0.7447, 0.3047, 0.1831], ["O", 0.6695, 0.5938, 0.2363], ["Sr", 0.8586, 0.5425, 0.634], ["O", 0.8369, 0.8267, 0.2428], ["O", 0.6301, 0.4832, 0.9452], ["O", 0.2319, 0.5012, 0.1013], ["Sr", 0.6145, 0.668, 0.7754], ["Si", 0.0108, 0.7564, 0.6075], ["O", 0.9347, 0.8651, 0.6087], ["Si", 0.1837, 0.8268, 0.4583], ["Sr", 0.8003, 0.5851, 0.0552], ["Sr", 0.5173, 0.4391, 0.1798], ["Sr", 0.9982, 0.0373, 0.5226], ["O", 0.0973, 0.234, 0.5427], ["Si", 0.424, 0.2416, 0.4061], ["O", 0.6923, 0.8681, 0.7582], ["O", 0.2174, 0.7102, 0.4035], ["Sr", 0.361, 0.7396, 0.6042], ["Sr", 0.9941, 0.7157, 0.2988], ["Si", 0.7118, 0.4456, 0.8442], ["O", 0.4163, 0.3308, 0.3112], ["Sr", 0.6245, 0.9229, 0.9517], ["O", 0.3051, 0.1045, 0.725], ["O", 0.8801, 0.2141, 0.5833], ["O", 0.3282, 0.1131, 0.1584], ["O", 0.4909, 0.8949, 0.6562], ["O", 0.4196, 0.6032, 0.7928], ["O", 0.2886, 0.1567, 0.9357], ["O", 0.2906, 0.773, 0.7905], ["O", 0.6792, 0.5253, 0.4469], ["O", 0.067, 0.8694, 0.9433], ["O", 0.2579, 0.9606, 0.0083], ["O", 0.7146, 0.6841, 0.5909], ["O", 0.0116, 0.355, 0.7039], ["O", 0.8641, 0.5453, 0.3113], ["O", 0.7451, 0.3165, 0.8562], ["O", 0.8222, 0.3841, 0.108], ["Sr", 0.4539, 0.4292, 0.6509], ["O", 0.1321, 0.4696, 0.8468], ["Sr", 0.8916, 0.8615, 0.8163], ["Sr", 0.9639, 0.3685, 0.2909], ["Sr", 0.2603, 0.3066, 0.1736], ["O", 0.8116, 0.2152, 0.2541], ["O", 0.5826, 0.0465, 0.7927], ["Sr", 0.1393, 0.524, 0.4618], ["Sr", 0.7717, 0.1539, 0.7462], ["O", 0.4651, 0.0482, 0.0036], ["O", 0.9921, 0.6978, 0.727], ["O", 0.0823, 0.8861, 0.3961], ["O", 0.6104, 0.7221, 0.4021], ["O", 0.6998, 0.3882, 0.2879], ["O", 0.181, 0.2693, 0.7942], ["O", 0.1622, 0.3485, 0.363], ["Si", 0.7409, 0.8461, 0.1526], ["Si", 0.1299, 0.9104, 0.0558], ["O", 0.152, 0.8267, 0.1551], ["O", 0.2891, 0.1823, 0.4244], ["Sr", 0.7211, 0.1673, 0.4478], ["O", 0.4015, 0.3006, 0.8021], ["Si", 0.5809, 0.6919, 0.271], ["O", 0.0635, 0.3651, 0.1136], ["Si", 0.0987, 0.497, 0.1249], ["Si", 0.3366, 0.0733, 0.0329], ["Sr", 0.9053, 0.039, 0.2316], ["Si", 0.3023, 0.2097, 0.8054], ["O", 0.0746, 0.0223, 0.1031], ["O", 0.6673, 0.0187, 0.592], ["O", 0.6577, 0.4701, 0.7227], ["O", 0.839, 0.026, 0.4136], ["Si", 0.9835, 0.302, 0.5789], ["Sr", 0.3303, 0.4668, 0.9304], ["O", 0.2198, 0.4393, 0.6417], ["Sr", 0.7664, 0.8616, 0.4871], ["Sr", 0.378, 0.9499, 0.8244], ["O", 0.6315, 0.2555, 0.1282]]}, "run_times": ["r²SCAN and HSE06 on the channel's crystal in our DFT code (8 atoms): 8 s on 16 vCPUs (Intel Xeon).", "melt, quench and vibrations of the glass with PET-MAD, 6 runs (108 atoms): 1,565 to 3,192 s each on 4 vCPUs (AMD EPYC).", "r²SCAN relaxation of the glass in our DFT code, 6 runs (108 atoms): 127 to 496 s each on 16 vCPUs (AMD EPYC, Intel Xeon).", "levels of the glass in our DFT code, once with HSE06 and twice with dielectric-dependent PBE0, 6 runs (108 atoms): 203 to 370 s each on 16 vCPUs (AMD EPYC, Intel Xeon).", "melt and quench of the insulator on the channel with PET-MAD, 10 runs (281 atoms): 1,185 to 1,636 s each on 16 vCPUs (AMD EPYC).", "r²SCAN relaxation of the stack in our DFT code, 10 runs (377 atoms): 220 to 976 s each on 16 vCPUs (Intel Xeon)."]}